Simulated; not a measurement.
{"formula": "Rb3Co(NO3)Cl4", "space_group": "Pnma", "property": "electronic permittivity and Born charges", "method": {"name": "HSE06 perturbation theory, with the ions held, on the structure from r²SCAN+U (U = 2.3 eV on Co), in its magnetic order", "program": "dft", "known_error": "In our tests of HSE06 on 15 magnetic insulators, beside four in which it gave no value or didn't finish, the electronic permittivity was typically 6% from the measured one, and no crystal's mean error was much over 10%, except in two compounds of Eu, whose values were 20 and 51% too high."}, "notes": ["The indices and the reflectance, at normal incidence, hold well below the gap and above the vibrations, and the polarisability is by Clausius and Mossotti's relation. A single permittivity is a mean over directions, and the single index and the reflectance follow from the mean electronic permittivity. The principal indices are listed lowest first, and the birefringence is their spread.", "Tensors have x along a and y in the plane of a and b, and a Born tensor is that of the atom at its site's listed position, with a row for each direction of the field. An element's sites are numbered in the structure's order.", "The structure's stability wasn't tested in HSE06.", "The remaining notes are on the crystal's structure and ground state.", "In our tests on five chlorides and bromides, the gap in r²SCAN with a U was up to 1.5 eV too narrow.", "r²SCAN+U can choose the wrong magnetic order, or give one to a crystal that really has none."], "caution": "The crystal's structure or ground state is in some doubt; see the notes after the results.", "values": {"electronic_permittivity": 2.39, "refractive_index": 1.54, "principal_refractive_indices": [1.52, 1.552, 1.562], "birefringence": 0.042, "reflectance_below_the_gap": 0.046, "electronic_polarisability_Å3_per_formula_unit": 22.4, "electronic_permittivity_tensor": [[2.41, 0, 0], [0, 2.44, 0], [0, 0, 2.31]], "born_charges_e": [{"site": "Rb1", "mean": 1.31, "tensor": [[1.39, 0, 0.07], [0, 1.19, 0], [0.01, 0, 1.35]]}, {"site": "Rb2", "mean": 1.23, "tensor": [[1.19, -0.13, -0.06], [-0.04, 1.31, -0.02], [-0.08, -0.06, 1.19]]}, {"site": "Co", "mean": 1.63, "tensor": [[1.6, 0, 0.01], [0, 1.69, 0], [-0.01, 0, 1.6]]}, {"site": "N", "mean": 1.91, "tensor": [[2.49, 0, 0.84], [0, 2.73, 0], [0.81, 0, 0.52]]}, {"site": "Cl1", "mean": -1.03, "tensor": [[-0.86, 0, 0.08], [0, -0.8, 0], [0.08, 0, -1.45]]}, {"site": "Cl2", "mean": -0.99, "tensor": [[-1.24, 0, 0.21], [0, -0.82, 0], [0.25, 0, -0.92]]}, {"site": "Cl3", "mean": -1.02, "tensor": [[-0.94, -0.27, -0.03], [-0.3, -1.29, -0.1], [-0.03, -0.17, -0.83]]}, {"site": "O1", "mean": -1.1, "tensor": [[-1.77, 0, -0.47], [0, -0.82, 0], [-0.47, 0, -0.7]]}, {"site": "O2", "mean": -1.07, "tensor": [[-1.05, -0.49, 0.17], [-0.47, -1.61, 0.13], [0.16, 0.14, -0.57]]}]}, "structure": {"cell": {"a": 9.376, "b": 10.111, "c": 12.509}, "sites": [["Rb", "4c", 0.0842, 0.25, 0.0336], ["Rb", "8d", 0.1194, 0.5051, 0.3197], ["Co", "4c", 0.1787, 0.25, 0.5905], ["N", "4c", 0.3405, 0.25, 0.2732], ["Cl", "4c", 0.1232, 0.25, 0.7689], ["Cl", "4c", 0.4708, 0.25, 0.005], ["Cl", "8d", 0.197, 0.563, 0.0536], ["O", "4c", 0.2147, 0.25, 0.239], ["O", "8d", 0.0981, 0.6425, 0.7916]], "relaxed_in": "r²SCAN+U (U = 2.3 eV on Co)", "starting_structure": "a measured one from the Crystallography Open Database"}, "ground_state": {"method": "r²SCAN+U", "program": "dft", "energy_above_hull_meV_per_atom": 0, "magnetic_order": "antiferromagnetic", "kind_of_order_is_decided_in_this_method": false}, "notes_on_the_results": {"notes": ["The remaining notes are on the crystal's structure and ground state.", "The magnetic order is undecided, since the lowest states are too close to rank with confidence."]}, "run_times": {"this_property": ["HSE06 single point (48 atoms, 4 k-points, spin-polarised): 21 min on 16 vCPUs (Intel Xeon).", "HSE06 DFPT permittivity and Born charges with their ground state (48 atoms, 4 k-points, further k-points of its own for the field's response, spin-polarised): 15 min on 32 vCPUs (AMD EPYC).", "Together these used 14 vCPU-hours."]}}